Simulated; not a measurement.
{"film": "amorphous In–Ga–Zn oxide (In:Ga:Zn = 1:4:1)", "defect": "one added H", "method": "Plane-wave PAW DFT in VASP 6.6.1, with the potentials In_d, Ga_d_GW, Zn, O and H, at 450 eV, in a periodic amorphous cell of about 72 metal atoms, made self-consistent at the one k-point (¼, ¼, ¼). Each run begins with a rough one in PBEsol, which in a charged cell gives a BRMIX warning, as it starts from neutral atoms. Every run is a single point at a structure that r²SCAN relaxed in our DFT code, in a cell that a learned potential had quenched. A defect's structure is a minimum from a search about one site. It needn't be the lowest there, nor its charge the stable one. The cell has one defect for about 100 O, and a uniform background cancels any charge. Its O are matched to the perfect film's by the least movement, which also names any vacant site, and a distance from the defect is from the nearest of that site and its H. r²SCAN and LAK are meta-GGAs, and HSE06 is a screened hybrid. A shift is a core electron's binding energy, as XPS sees it, less its element's mean in the perfect cell. An initial-state shift has no hole, and is that of the depth of r²SCAN's 1s level, for the metals too. A shift with the hole comes from the cost in total energy of taking an electron from one atom's O 1s, In 3d, Ga 2p or Zn 2p shell and out of the cell, while the valence electrons relax, without spin, and the atoms and the other core electrons are held. That cost less the 1s level's depth is set against its mean over eight O, or two atoms of that metal, drawn at random from the perfect cell, and the difference is added to the initial-state shift. A defect's cell is aligned with the perfect one on the levels of the half of the atoms that lie furthest from the defect. The atoms described are any hydroxyl's O, the nearest metal to any H on metal and, where electrons are trapped, the nearby metal or pair of metals whose spheres gain most s electrons in r²SCAN. Beside an H, those must also match the metals that hold the electrons in our DFT code. If that leaves no O or no metal, the most changed one is added, which is that within 4 Å whose 1s level the defect moves most, up or down. In, Ga and Zn count as bonded to O within 2.65, 2.35 and 2.5 Å, and to H within 2.45, 2.2 and 2.25, and H to O within 1.3.", "film's_making": "The film is modelled by 8 cubic, periodic and stoichiometric cells of 174 atoms, with no surface and no hydrogen of their own. A learned potential cooled each from a melt, at 10 K/ps from 1,900 to 700 K, at no pressure. r²SCAN relaxed the cells to zero pressure, though a cube keeps a shear stress of about 1 GPa, and aged them: it put a vacancy (neutral, and +2) or a proton at each O, or a hydride beside each metal atom, relaxed, undid that and relaxed again, and kept any form that was over 0.04 eV lower with no O–O or metal–metal bond. A wider search can still find lower ones. A sputtered or ALD film isn't made so, and its structure may differ.", "known_errors": "An initial-state shift can have the wrong sign beside a defect: in our first 450 or so defects, r²SCAN's hole added 0.4 to 1.0 eV at a hydroxyl, and took 0.3 to 1.0 eV from a metal with trapped electrons, 0.2 ± 0.1 from a hydride's metal and 0.1 ± 0.2 from an O beside a vacancy. Beside a charged defect that was alone, with no free carriers, the shifts would be roughly 0.2 eV higher for each positive charge and lower for each negative one, which can be 100% of them, and that isn't added. The few drawn atoms leave the zero of the shifts with a hole unsure by about 0.04 eV, or 8% of a shift of 0.5 eV. In five defects' cells, a cutoff of 600 eV or four k-points moved r²SCAN's shifts by at most 0.01 eV, or 2% of their mean size. Between gases, such shifts were within about 5% of those of PySCF with all electrons, though each metal had only two or three gases. No larger cell was tried, and no second code has repeated a film.", "lab_check": "Against hydroxyls' measured O 1s shifts in eight crystalline hydroxides and oxyhydroxides, r²SCAN's were 14% (0.16 eV) off on average, mostly too small, which passes our bar of 25%. LAK's and HSE06's were 12% off. In amorphous InGaZnO₄, ZnGa₂O₄ and ZnAl₂O₄, seven separations of O 1s from a metal's line, less the same in that metal's own oxide, were 92% (0.23 eV) off in r²SCAN, which misses that bar, though the sources themselves scatter by 0.1 to 0.3 eV. The shifts of metal–metal bonds in GaSe and InSe had the right sign and were 33% too small, but are too few for a test. No shift at a vacancy or a hydride was checked.", "series": "XPS shifts: added H atoms in amorphous In–Ga–Zn oxide (In:Ga:Zn = 1:4:1)", "cell": {"name": "cell 6, site 126", "atoms_with_no_defect": "In12 Ga48 Zn12 O102", "side_Å": 13.08, "film's_density_g/cm³": 5.53}, "charge": "+1", "hydrogen_is": "a hydroxyl", "atoms_within_4_Å_of_the_defect_or_described_below,_by_their_numbers_in_this_cell,_xyz_in_Å": "H 174: 0.00 0.00 0.00; O 118: 0.27 -0.49 -0.83; O 100: -0.16 0.58 1.58; Ga 31: 1.37 -1.78 -0.03; Zn 68: -2.07 0.37 1.17; O 126: -2.38 -0.87 -0.40; Ga 22: -1.34 -1.53 -1.81; O 173: 0.87 2.31 -1.20; In 8: 0.02 2.66 0.74; In 9: 0.54 0.94 -2.65; O 109: 0.21 -2.82 0.87; O 151: -2.07 2.24 0.41; O 111: 2.61 -1.20 1.21; Ga 13: 0.42 0.11 3.25; O 167: -0.25 -0.99 -3.29; O 169: -1.65 1.73 -2.58; Ga 59: 3.12 0.67 1.49; O 96: 2.27 2.35 1.37; O 159: 1.96 -2.64 -1.50; O 129: 3.51 0.86 -0.45; O 143: -3.07 -0.73 2.35; O 161: -1.29 -3.37 -1.57", "atoms": [{"line": "O 1s of atom 118", "is": "a hydroxyl's O", "neighbours_(and_how_many_O_each_metal_has)": "Ga at 1.87 Å (4 O), Ga at 2.15 Å (5 O), In at 2.34 Å (6 O); H at 0.995 Å", "from_the_defect_Å": 1.0, "in_the_perfect_film": "Ga at 1.81 Å (4 O), Ga at 1.92 Å (5 O), In at 2.15 Å (6 O)", "moved_from_there_Å": 0.26, "initial-state_shift_in_r²SCAN_eV": 1.19, "of_which_the_change_from_the_perfect_film_eV": 1.47, "shift_with_the_hole_eV": {"r²SCAN": 1.62, "LAK": 1.71, "HSE06": 1.65}}, {"line": "In 3d of atom 9", "is": "the most changed metal within 4 Å", "neighbours": "O at 2.03, 2.15, 2.16, 2.18, 2.32 and 2.34 Å; nearest metal Ga at 2.97 Å", "from_the_defect_Å": 2.87, "in_the_perfect_film": "O at 2.04, 2.15, 2.17, 2.19, 2.22 and 2.35 Å; nearest metal Ga at 2.99 Å", "moved_from_there_Å": 0.08, "initial-state_shift_in_r²SCAN_eV": 0.02, "of_which_the_change_from_the_perfect_film_eV": 0.36, "shift_with_the_hole_eV": {"r²SCAN": 0.0, "LAK": 0.03, "HSE06": -0.01}}], "other_atoms_within_4_Å": {"columns": "the atom (and its neighbours), its distance from the defect in Å, its initial-state shift in r²SCAN, and the change in that from the perfect film, in eV", "rows": ["O 100 (InGaZn) 1.69 0.02 0.43", "Ga 31 (4 O) 2.25 0.26 0.36", "Zn 68 (4 O) 2.41 -0.06 0.26", "O 126 (Ga2Zn) 2.56 -0.21 0.11", "Ga 22 (5 O) 2.72 0.28 0.32", "O 173 (In3) 2.74 -0.59 0.20", "In 8 (6 O) 2.76 -0.40 0.14", "O 109 (InGa2) 2.96 0.22 0.19", "O 151 (InGa2Zn) 3.08 0.26 0.16", "O 111 (Ga3) 3.11 0.78 0.15", "Ga 13 (4 O) 3.28 0.21 0.26", "O 167 (InGa2, was InGa2Zn) 3.44 0.38 0.37", "O 169 (InGa2Zn) 3.51 0.10 0.14", "Ga 59 (5 O) 3.52 0.03 0.09", "O 96 (In2GaZn) 3.54 -0.20 0.06", "O 159 (InGaZn) 3.61 0.22 0.29", "O 129 (InGa2) 3.64 -0.46 0.09", "O 143 (Ga2Zn) 3.93 -0.06 0.19", "O 161 (In2Ga) 3.94 0.25 0.13"]}, "initial-state_shifts_in_r²SCAN_of_the_cell's_101_O_other_than_a_hydroxyl's": {"mean_change_from_the_perfect_film_of_the_13_within_4_Å_eV": 0.19, "greatest_eV": {"here": 0.9, "at_the_same_sites_in_the_perfect_film": 0.88}, "number_over_+0.8_eV": {"here": 1, "at_the_same_sites_in_the_perfect_film": 1}}, "rough_addition_to_the_shifts_beside_the_defect_if_it_were_alone,_with_no_background_or_free_carriers,_as_a_point_charge_in_the_film's_calculated_static_permittivity_eV": 0.21, "mean_seconds_for_one_hole_on_16_vCPUs,_with_the_last_two_starting_from_r²SCAN's_orbitals": {"the start in PBEsol": 292, "r²SCAN": 408, "LAK": 462, "HSE06": 2878}, "run_times": ["r²SCAN ground state, with core levels and field gradients, in VASP, 2 runs (174 to 175 atoms): 579 to 1,000 s each on 16 vCPUs (AMD EPYC, Intel Xeon).", "single points with a core hole in r²SCAN, then LAK, then HSE06, in VASP, 2 runs (175 atoms): 3,525 to 4,560 s each on 16 vCPUs (AMD EPYC, Intel Xeon).", "LAK ground state, with core levels and field gradients, in VASP (175 atoms): 661 s on 16 vCPUs (AMD EPYC).", "HSE06 ground state, with core levels and field gradients, in VASP (175 atoms): 3,106 s on 16 vCPUs (Intel Xeon)."]}